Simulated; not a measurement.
{"formula": "Co2RhIr9", "space_group": "P4/mmm", "property": "Bader charges", "method": {"name": "r²SCAN, with Bader's analysis of the density", "program": "our DFT code", "known_error": "In our tests on over 100 crystals, our DFT code's and VASP's mean charges of an element differed by 0.01 e in the median, and by about 0.3 e at most, in perchlorates, where our DFT code's match a calculation with all the electrons."}, "notes": ["Sites are numbered by element in the order of the structure's list, and are given only where an element's atoms differ by 0.05 e or more.", "A Bader charge is not an oxidation state: in a salt it's usually smaller, and in an alloy it also counts how the atoms share the space.", "Our own script averages the atoms' charges, and gives any maximum of the density on a bond between two like atoms of a non-metal or metalloid to those atoms.", "Electrons between the atoms, as in an electride, count as an atom's unless the density has a maximum there.", "The values leave out spin–orbit coupling.", "The remaining notes are on the crystal's structure and ground state.", "r²SCAN puts the magnetic metals Cr, Fe and Co too low in energy beside many of their compounds, so one that has been made can seem unstable, most of all where that element is among its competing phases.", "r²SCAN can give a metal moments that are too large, or that the real one lacks, and can choose the wrong order."], "structure": {"cell": {"a": 3.802, "c": 11.389}, "sites": [["Co", "2g", 0, 0, 0.3351], ["Rh", "1a", 0, 0, 0], ["Ir", "1c", 0.5, 0.5, 0], ["Ir", "2e", 0, 0.5, 0.5], ["Ir", "2h", 0.5, 0.5, 0.3344], ["Ir", "4i", 0, 0.5, 0.169]], "relaxed_in": "r²SCAN", "starting_structure": "a calculated one from the Alexandria database"}, "values": {"mean_charges_e": {"Co": 0.63, "Rh": 0.18, "Ir": -0.16}, "charges_of_unlike_sites_e": {"Ir1": -0.08, "Ir2": -0.21, "Ir3": -0.2, "Ir4": -0.13}, "mean_basin_volumes_Å3": {"Co": 9.3, "Rh": 12.5, "Ir": 14.8}}, "ground_state": {"method": "r²SCAN", "program": "our DFT code", "energy_above_hull_meV_per_atom": 35, "magnetic_order": "antiferromagnetic"}, "run_times": {"this_property": ["Our DFT code, r²SCAN single point with Bader charges (24 atoms, 320 k-points, spin-polarised): 3.8 min on 16 vCPUs (Intel Xeon)."]}}